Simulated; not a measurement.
{"formula": "KHC4O4Cl2", "space_group": "P1", "property": "refractive index and optical absorption", "method": {"name": "r²SCAN by independent particles, moved to HSE06's gap, without excitons, local fields, phonons or spin–orbit coupling", "program": "dft", "known_error": "In our tests on 54 crystals with direct gaps over 1.2 eV, it missed the refractive index measured below the gap by 3% on average, while Abbe numbers were about a quarter too high, and absorption near the edge was often only half the measured."}, "notes": ["Local fields, which are strong in a molecule or a molecular ion, would lower the index most along its bonds, and can halve the birefringence, though they hardly changed a carbonate's.", "Coordinates of k are in the reciprocal axes of the conventional cell.", "The remaining notes are on the crystal's structure and ground state.", "The gap in r²SCAN is typically 20 to 30% too narrow, by our tests."], "values": {"refractive_index_at_long_wavelengths": 1.7, "electronic_permittivity": 2.89, "refractive_index_at_589_nm": 1.73, "refractive_index_at_589_nm_by_polarisation": {"at 42° from c": 1.58, "at 51° from b": 1.75, "at 39° from b": 1.86}, "birefringence_at_long_wavelengths": 0.247, "birefringence_at_589_nm": 0.287, "abbe_number": 28, "onset_of_direct_absorption_at_1_per_μm_eV": 4.43, "onset_above_band_gap_eV": 0.01, "onset_of_direct_absorption_at_10_per_μm_eV": 4.58, "direct_absorption_at_589_nm_per_μm": 0, "efficiency_of_an_ideal_solar_cell_0.5_μm_thick_by_direct_absorption_percent": 0.0}, "structure": {"cell": {"a": 5.086, "b": 7.863, "c": 8.936, "alpha": 81.29, "beta": 84.57, "gamma": 89.57}, "sites": [["K", "1a", 0, 0, 0], ["K", "1a", 0.3991, 0.3066, 0.7583], ["H", "1a", 0.2245, 0.6564, 0.8742], ["H", "1a", 0.6985, 0.1508, 0.3627], ["C", "1a", 0.5009, 0.387, 0.1943], ["C", "1a", 0.5196, 0.7957, 0.7498], ["C", "1a", 0.5527, 0.2074, 0.1601], ["C", "1a", 0.6453, 0.5259, 0.1319], ["C", "1a", 0.756, 0.7854, 0.6394], ["C", "1a", 0.8463, 0.1087, 0.6036], ["C", "1a", 0.8855, 0.5167, 0.0202], ["C", "1a", 0.8986, 0.9252, 0.5756], ["O", "1a", 0.4034, 0.6479, 0.7989], ["O", "1a", 0.4471, 0.9336, 0.7876], ["O", "1a", 0.4712, 0.1573, 0.05], ["O", "1a", 0.6738, 0.1043, 0.2592], ["O", "1a", 0.7247, 0.2031, 0.5053], ["O", "1a", 0.9336, 0.1563, 0.7153], ["O", "1a", 0.9537, 0.3736, 0.9892], ["O", "1a", 0.9973, 0.6607, 0.9678], ["Cl", "1a", 0.1684, 0.9119, 0.4482], ["Cl", "1a", 0.2301, 0.3946, 0.3223], ["Cl", "1a", 0.5629, 0.7249, 0.1795], ["Cl", "1a", 0.8376, 0.5851, 0.5934]], "relaxed_in": "r²SCAN", "starting_structure": "a measured one from the Crystallography Open Database"}, "ground_state": {"method": "r²SCAN", "program": "dft", "energy_above_hull_meV_per_atom": 246, "magnetic_order": "none"}, "notes_on_the_results": {"notes": ["Every transition is moved up by 0.95 eV, which makes the least direct gap 4.43 eV, as in HSE06. That is also its band gap, to within 0.02 eV.", "The transition across r²SCAN's least direct gap, at the zone-boundary point k = (0.5, 0, 0.5), is weak: its Kane energy 2|p|²/m is 0.42 eV, as a mean over polarisations. The first transition at that point whose mean Kane energy is 1 eV or more lies 0.19 eV higher.", "Some polarisation reaches 1 per μm at 4.43 eV, and at 5.24 eV all of them do, a spread of 0.81 eV. The first polarisation lies at 48° from b and the last at 42° from a, 84° apart.", "Up to 11 eV, the mean ε₂, smoothed, has 6 peaks, of which the lowest in energy and the most prominent are 2.7 at 4.8 eV, 1.9 at 7.2 eV, 1.9 at 8.2 eV and 2.3 at 10.3 eV.", "The onsets share the error of HSE06's gap. In our tests on crystals other than halides to which it gave 4 to 6 eV, HSE06 missed 14 measured band gaps by 0.4 eV on average, nearly always too narrow, and 28 edges of absorption by as much, either way."]}, "run_times": {"this_property": ["HSE06 single point with band energies (24 atoms, 18 k-points, bands at 6 k-points): 29 s on 16 vCPUs (AMD EPYC).", "r²SCAN single point with independent-particle optics, 2 runs (24 atoms, 54 k-points): 33 s (1 k-point for the optics, 39 empty bands) and 3.5 min (75 empty bands) on 16 vCPUs.", "Together these used 73 vCPU-minutes."]}}